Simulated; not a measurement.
{"material": "amorphous SiO₂/largely crystalline HfO₂ with an oxide layer of 75% W and 25% Na", "family": "dipole layers between amorphous silica and largely crystalline hafnia", "design": {"dopant": "W", "codopant": "Na", "share": 25}, "added_cations_1e14_per_cm2": {"Na": 1.81, "W": 5.44}, "method": "Learned potentials made this structure. NEP89 quenched the two films, and PET-MAD relaxed them, and then, with every mass set to 25 u, melted the middle of the stack at 5000 K, held it at 3200 K for 4.5 ps, cooled it to 1400 K in 9 ps and then to 100 K, and relaxed it. r²SCAN at 500 eV (PAW, Γ point, dipole correction) then relaxed it for up to 12 steps, towards 0.12 eV/Å. Atoms tagged 0 stayed where the potentials put them, and those tagged 2 moved as one body. The undoped stacks' and crystalline oxides' values were calculated beforehand in the DFT code, with the same PAW files. A threshold shift is the vacuum step of a blank, which is the same stack with a layer of HfO₂, less this stack's.", "check_against_measurements": "This method missed its check: for six elements, differences between mean shifts were 0.32 V off, where 0.25 was allowed and predicting no change gives 0.44. That supports a large change's direction, and not its size. The other quantities are unchecked. No measured shift was compared for Na. No measured shift was compared for W.", "limits": "There is no silicon channel, gate metal or fixed charge, and the layer was put at the interface by hand. The potentials have no explicit long-range electrostatics. PET-MAD's energies favour large dipoles more than r²SCAN's do, so it probably exaggerates differences between layers. The slab's free faces can set its gap. The melt's height is fixed by an assumed volume for each oxide, which the added thickness mostly repeats.", "note": "This is one small glass. Its step scatters from glass to glass by 0.6 to 1.2 V, depending on the layer, so only the mean of many is a prediction. A state's shares are as the DFT code divides it among the atoms, and another division would give other shares.", "zero_of_the_shifts": "The blank only adds HfO₂ to HfO₂, which should shift nothing, yet its vacuum step lies 0.26 ± 0.05 V from that of the stack with no layer, for an unknown cause. So the zero of these shifts is unsure by about that much, and those from the blank were mostly more negative than the measured ones.", "threshold_shift_of_all_cells_V": {"mean": -0.614, "standard_error": 0.08, "cells": 126, "mean_from_the_stack_with_no_layer": -0.355}, "r2SCAN": {"vacuum_step_hafnia_less_silica_eV": -0.961, "slab_gap_eV": 3.146, "highest_filled_state_shares": {"O": 0.97, "Si": 0.0, "Hf": 0.01, "W": 0.02, "Na": 0.0}, "lowest_empty_state_shares": {"O": 0.37, "Si": 0.0, "Hf": 0.07, "W": 0.56, "Na": 0.0}, "threshold_shift_V": -0.628, "largest_force_left_eV_per_angstrom": 0.112, "dopants": {"Na": {"effective_coordination_number": 3.35, "oxygen_bond_angstrom": 2.351, "share_of_its_oxygens_on_Si": 0.17, "share_of_its_oxygens_on_Hf": 0.33}, "W": {"effective_coordination_number": 4.73, "oxygen_bond_angstrom": 1.846, "share_of_its_oxygens_on_Si": 0.0, "share_of_its_oxygens_on_Hf": 0.62}}, "Si_O_Si_bridges": 48, "oxygens_on_one_Si": 0, "O_O_bonds": 0}, "structure_from_the_learned_potentials": {"cell_angstrom": [10.5, 10.5, 30.0], "elements": "O Si O O Si O O O O O O O Si Si O O Si Si O O Si O O O O O O Si Si O Si Si O Si Si Si O Si O O O Si Si O O O O O Si Si O O Si Si O O O O O O Si O O O O Si O O O O Si O O O O Hf O O Hf O O O O O O O Hf O O O O O O Hf O O O O Hf O O O Hf Hf O O Hf Hf O O O O O O O O Hf O Hf O Hf Hf O Hf O Hf O Hf O Hf Hf O Hf O O Hf O Hf Hf O O Hf O Hf W W O O Na W W W O O O Na O O O O O O O O O O O W O O O", "tags": "111010100010011100000100100111111011000101011111000100100001010010110010122222112211112221212122112212111122211111121222122221212111212122211211111111111111111111111111111", "positions_angstrom": [[2.484, 5.374, 10.204], [1.926, 8.096, 11.822], [10.233, 1.893, 10.975], [10.174, 3.996, 5.164], [5.989, 1.582, 11.73], [6.128, 1.006, 5.642], [5.666, 1.502, 10.139], [4.032, 7.667, 8.266], [0.287, 7.834, 7.48], [8.171, 8.088, 7.83], [5.277, 0.238, 12.392], [9.475, 1.37, 5.555], [5.433, 10.312, 6.536], [3.193, 4.113, 9.451], [9.814, 8.43, 9.801], [8.931, 10.148, 11.524], [9.619, 8.668, 8.23], [2.504, 10.096, 6.798], [2.319, 4.42, 5.543], [2.261, 8.677, 5.996], [0.765, 8.012, 5.936], [6.853, 7.038, 9.862], [1.303, 0.606, 6.425], [10.314, 9.224, 5.325], [8.362, 7.553, 11.883], [5.412, 8.695, 6.219], [7.575, 3.194, 5.466], [2.273, 5.202, 11.828], [4.67, 9.306, 11.839], [4.658, 4.07, 10.184], [6.828, 7.037, 11.479], [8.768, 1.15, 10.935], [10.227, 4.152, 9.748], [4.936, 7.294, 6.961], [5.082, 4.406, 11.739], [0.686, 3.182, 10.619], [6.409, 2.52, 7.768], [6.594, 1.3, 8.83], [6.242, 6.45, 7.408], [2.094, 2.892, 9.774], [8.523, 5.543, 8.388], [9.474, 8.643, 11.362], [10.264, 0.127, 6.209], [8.114, 1.166, 9.433], [1.187, 3.984, 11.96], [3.176, 8.949, 12.464], [6.274, 5.532, 11.872], [5.766, 8.126, 12.061], [9.132, 2.937, 5.873], [0.816, 5.0, 5.796], [6.099, 10.469, 8.019], [2.197, 8.057, 10.23], [6.217, 2.586, 6.143], [9.75, 4.507, 8.262], [1.792, 6.608, 12.429], [9.269, 3.171, 7.477], [0.504, 5.069, 7.394], [4.152, 6.164, 6.085], [0.719, 6.55, 5.232], [4.418, 9.409, 10.235], [3.755, 4.588, 6.315], [3.724, 4.893, 12.489], [2.544, 9.824, 8.39], [3.454, 4.271, 7.879], [0.434, 8.711, 12.133], [7.463, 6.754, 8.401], [5.444, 2.956, 12.384], [7.603, 1.706, 11.922], [3.888, 0.28, 6.395], [4.923, 3.544, 5.817], [3.317, 8.716, 9.269], [9.679, 10.195, 7.672], [6.23, 9.722, 19.687], [2.763, 2.351, 22.816], [0.037, 2.343, 23.01], [4.167, 7.592, 23.306], [2.795, 0.594, 24.767], [8.047, 0.595, 24.767], [10.336, 4.305, 19.294], [9.139, 9.122, 19.201], [0.031, 5.839, 23.015], [8.041, 4.094, 24.781], [1.348, 7.551, 21.015], [0.806, 4.03, 17.602], [3.474, 5.182, 18.824], [3.935, 7.478, 21.049], [9.414, 4.09, 23.306], [2.791, 4.091, 24.776], [0.356, 0.588, 24.825], [1.348, 4.195, 20.806], [2.754, 5.837, 22.819], [5.957, 5.812, 19.495], [8.004, 5.837, 22.82], [7.611, 5.701, 20.729], [8.014, 2.353, 22.82], [0.038, 9.338, 23.007], [6.203, 1.998, 19.691], [1.05, 9.071, 19.157], [1.505, 2.342, 24.398], [8.044, 7.59, 24.771], [3.81, 9.225, 19.138], [5.602, 7.597, 24.836], [5.339, 7.821, 19.51], [10.356, 0.402, 19.206], [9.203, 5.278, 16.234], [3.573, 2.39, 19.285], [4.167, 4.094, 23.305], [6.756, 2.345, 24.403], [5.284, 9.342, 23.014], [0.246, 2.33, 19.738], [8.949, 0.591, 21.164], [8.328, 3.618, 18.915], [9.353, 7.759, 21.193], [3.88, 4.181, 21.214], [6.612, 3.97, 21.067], [0.352, 7.591, 24.831], [5.134, 3.925, 19.59], [5.607, 0.594, 24.828], [9.419, 7.588, 23.303], [5.6, 4.094, 24.835], [7.888, 9.319, 20.726], [4.173, 0.596, 23.302], [2.792, 7.59, 24.773], [6.751, 5.843, 24.406], [5.288, 2.346, 23.013], [8.032, 2.465, 20.631], [5.28, 5.845, 23.02], [2.538, 9.292, 20.69], [2.762, 9.341, 22.818], [2.565, 5.789, 20.648], [2.602, 4.866, 16.995], [9.163, 4.128, 21.216], [1.504, 9.338, 24.398], [8.374, 2.69, 16.264], [8.014, 9.341, 22.819], [2.204, 2.314, 20.754], [0.35, 4.089, 24.832], [9.424, 0.59, 23.301], [6.754, 9.342, 24.4], [3.88, 0.514, 21.077], [4.258, 5.531, 15.963], [1.5, 5.838, 24.402], [6.811, 7.603, 20.948], [4.732, 0.613, 19.041], [7.303, 2.314, 17.656], [5.374, 6.975, 15.856], [10.122, 7.504, 17.61], [6.004, 3.59, 17.674], [4.784, 10.411, 15.453], [10.443, 7.592, 19.605], [0.063, 6.594, 16.099], [2.121, 1.354, 16.37], [3.502, 0.635, 17.33], [1.851, 6.686, 16.55], [10.257, 7.734, 14.841], [0.473, 9.793, 14.263], [8.466, 1.198, 18.741], [6.179, 0.929, 17.294], [1.051, 6.104, 19.179], [2.896, 2.994, 16.191], [0.766, 0.719, 17.461], [0.47, 2.202, 15.377], [9.235, 3.668, 13.778], [1.326, 0.44, 20.75], [5.668, 7.696, 17.528], [9.112, 6.1, 19.407], [6.845, 6.53, 15.091], [9.931, 3.691, 15.324], [4.692, 8.275, 14.905], [2.354, 0.37, 14.949], [0.849, 4.924, 15.115]]}, "structure_after_r2SCAN": {"cell_angstrom": [10.5, 10.5, 30.0], "elements": "O Si O O Si O O O O O O O Si Si O O Si Si O O Si O O O O O O Si Si O Si Si O Si Si Si O Si O O O Si Si O O O O O Si Si O O Si Si O O O O O O Si O O O O Si O O O O Si O O O O Hf O O Hf O O O O O O O Hf O O O O O O Hf O O O O Hf O O O Hf Hf O O Hf Hf O O O O O O O O Hf O Hf O Hf Hf O Hf O Hf O Hf O Hf Hf O Hf O O Hf O Hf Hf O O Hf O Hf W W O O Na W W W O O O Na O O O O O O O O O O O W O O O", "tags": "111010100010011100000100100111111011000101011111000100100001010010110010122222112211112221212122112212111122211111121222122221212111212122211211111111111111111111111111111", "positions_angstrom": [[2.483, 5.379, 10.202], [1.921, 8.12, 11.806], [10.233, 1.897, 10.98], [10.174, 3.996, 5.164], [5.987, 1.602, 11.716], [6.128, 1.006, 5.642], [5.662, 1.522, 10.129], [4.032, 7.667, 8.266], [0.287, 7.834, 7.48], [8.171, 8.088, 7.83], [5.276, 0.265, 12.379], [9.475, 1.37, 5.555], [5.433, 10.312, 6.536], [3.19, 4.117, 9.452], [9.799, 8.436, 9.801], [8.926, 10.161, 11.521], [9.619, 8.668, 8.23], [2.504, 10.096, 6.798], [2.319, 4.42, 5.543], [2.261, 8.677, 5.996], [0.765, 8.012, 5.936], [6.854, 7.038, 9.863], [1.303, 0.606, 6.425], [10.314, 9.224, 5.325], [8.353, 7.566, 11.881], [5.412, 8.695, 6.219], [7.575, 3.194, 5.466], [2.267, 5.217, 11.824], [4.661, 9.325, 11.842], [4.654, 4.08, 10.188], [6.822, 7.049, 11.483], [8.768, 1.158, 10.925], [10.224, 4.153, 9.748], [4.936, 7.294, 6.961], [5.074, 4.421, 11.741], [0.686, 3.191, 10.623], [6.409, 2.52, 7.768], [6.594, 1.3, 8.83], [6.242, 6.45, 7.408], [2.092, 2.898, 9.78], [8.523, 5.543, 8.388], [9.465, 8.652, 11.362], [10.264, 0.127, 6.209], [8.113, 1.166, 9.426], [1.18, 4.0, 11.96], [3.156, 8.99, 12.441], [6.26, 5.547, 11.875], [5.75, 8.138, 12.044], [9.132, 2.937, 5.873], [0.816, 5.0, 5.796], [6.099, 10.469, 8.019], [2.204, 8.052, 10.218], [6.217, 2.586, 6.143], [9.75, 4.507, 8.262], [1.804, 6.632, 12.41], [9.269, 3.171, 7.477], [0.504, 5.069, 7.394], [4.152, 6.164, 6.085], [0.719, 6.55, 5.232], [4.421, 9.421, 10.233], [3.755, 4.588, 6.315], [3.711, 4.888, 12.49], [2.544, 9.824, 8.39], [3.454, 4.271, 7.879], [0.435, 8.738, 12.096], [7.463, 6.754, 8.401], [5.445, 2.97, 12.384], [7.602, 1.727, 11.904], [3.888, 0.28, 6.395], [4.923, 3.544, 5.817], [3.324, 8.721, 9.27], [9.679, 10.195, 7.672], [6.134, 10.182, 19.547], [2.646, 2.792, 22.677], [-0.08, 2.784, 22.872], [4.05, 8.034, 23.167], [2.678, 1.035, 24.628], [7.93, 1.036, 24.629], [10.243, 4.759, 19.155], [9.058, 9.577, 19.072], [-0.086, 6.28, 22.876], [7.924, 4.535, 24.643], [1.23, 8.009, 20.902], [0.626, 4.614, 17.388], [3.361, 5.62, 18.685], [3.825, 7.931, 20.905], [9.297, 4.531, 23.168], [2.674, 4.532, 24.638], [0.239, 1.029, 24.687], [1.24, 4.641, 20.676], [2.638, 6.278, 22.68], [5.842, 6.26, 19.373], [7.887, 6.278, 22.682], [7.502, 6.137, 20.59], [7.897, 2.794, 22.682], [-0.079, 9.779, 22.868], [6.107, 2.444, 19.526], [0.97, 9.506, 19.018], [1.388, 2.783, 24.26], [7.927, 8.031, 24.633], [3.718, 9.68, 18.986], [5.486, 8.038, 24.697], [5.246, 8.272, 19.375], [10.284, 0.863, 19.027], [9.062, 5.781, 15.998], [3.479, 2.826, 19.124], [4.05, 4.535, 23.167], [6.639, 2.786, 24.264], [5.167, 9.783, 22.876], [0.234, 2.786, 19.502], [8.845, 1.051, 21.018], [8.227, 4.072, 18.788], [9.258, 8.216, 21.061], [3.763, 4.608, 21.068], [6.499, 4.411, 20.925], [0.236, 8.032, 24.692], [5.033, 4.375, 19.441], [5.49, 1.035, 24.69], [9.302, 8.03, 23.164], [5.483, 4.535, 24.696], [7.791, 9.784, 20.576], [4.056, 1.037, 23.164], [2.675, 8.031, 24.635], [6.634, 6.284, 24.268], [5.171, 2.787, 22.875], [7.906, 2.908, 20.5], [5.163, 6.286, 22.881], [2.446, 9.753, 20.547], [2.644, 9.782, 22.679], [2.464, 6.227, 20.52], [2.498, 5.362, 16.856], [9.056, 4.549, 21.072], [1.387, 9.779, 24.26], [8.28, 3.173, 16.118], [7.896, 9.782, 22.68], [2.124, 2.764, 20.603], [0.233, 4.53, 24.694], [9.307, 1.031, 23.162], [6.637, 9.783, 24.262], [3.774, 0.964, 20.93], [4.136, 6.049, 15.82], [1.383, 6.279, 24.264], [6.731, 8.056, 20.78], [4.644, 1.058, 18.864], [7.224, 2.784, 17.512], [5.266, 7.48, 15.718], [10.016, 7.932, 17.497], [5.918, 4.052, 17.541], [4.762, 10.984, 15.246], [10.354, 8.045, 19.501], [-0.061, 7.075, 15.962], [2.047, 1.822, 16.189], [3.443, 1.103, 17.134], [1.735, 7.164, 16.381], [10.124, 8.265, 14.746], [0.44, 10.257, 14.047], [8.4, 1.663, 18.583], [6.111, 1.397, 17.127], [0.969, 6.561, 19.062], [2.788, 3.484, 16.08], [0.721, 1.12, 17.283], [0.392, 2.696, 15.286], [9.165, 4.076, 13.614], [1.223, 0.893, 20.605], [5.636, 8.136, 17.397], [9.028, 6.54, 19.303], [6.693, 7.036, 14.873], [9.85, 4.183, 15.164], [4.571, 8.817, 14.827], [2.303, 0.904, 14.728], [0.732, 5.424, 14.916]]}, "run_times": ["melt and quench of 2 cells with the learned potential PET-MAD, 64 runs (171 atoms): 2,325 to 6,696 s each on 4 vCPUs (AMD EPYC, Intel Xeon).", "r²SCAN relaxation, 127 runs (171 atoms): 141 to 1,203 s each on 16 vCPUs (AMD EPYC, Intel Xeon).", "HSE06 single point, 4 runs (171 atoms): 728 to 1,085 s each on 16 vCPUs (AMD EPYC, Intel Xeon)."]}